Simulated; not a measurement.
{"formula": "CaMgTe2", "space_group": "R-3m", "property": "relaxed structure and formation energy", "method": {"name": "r²SCAN+rVV10", "program": "dft", "known_error": "On compounds with a large volume per atom in our tests, it missed measured formation enthalpies by 0.06 eV per atom and volumes by 1.7% on average. Its competing phases and elements may have used any of our builds. Put on one zero, their energies agreed within 0.13 meV per atom in nine of ten, but about one magnetic run in fifty ended in another state."}, "notes": ["A learned potential took the relaxation's first steps, and DFT finished it. No distortion of lower symmetry was looked for, except any that an order of spins or orbitals brings, so the crystal may be unstable against one.", "The values with spin–orbit coupling rest on a further run, with no atom moved. All the others leave it out.", "The hull is built from a list of measured and predicted phases of these elements, in the same method. Most of those were relaxed by a learned potential and then loosely by DFT, which in a few left the potential's cell as it was.", "The formation energy is relative to fcc Ca, hcp Mg and trigonal Te.", "Our list of phases has no other structure of this formula, so none was compared.", "The gap in r²SCAN+rVV10 is typically 20 to 30% too narrow, by our tests.", "With spin–orbit coupling a gap in r²SCAN+rVV10 is usually too narrow, so it needn't be nearer the real one than the gap without."], "values": {"formation_energy_eV_per_atom": -1.444, "energy_above_hull_meV_per_atom": 34, "cohesive_energy_eV_per_atom": 3.7, "band_gap_eV": 2.16, "gap_is_direct": false, "least_direct_gap_eV": 3.11, "density_g_per_cm3": 4.59, "volume_Å3_per_atom": 28.92, "magnetic_order": "none", "formation_energy_with_spin_orbit_eV_per_atom": -1.435, "band_gap_with_spin_orbit_eV": 1.91, "least_direct_gap_with_spin_orbit_eV": 2.87, "dimensions_of_bonding": 3, "is_polar": false, "nearest_neighbours_Å": {"Mg–Te": 2.99, "Ca–Te": 3.15}, "neighbours": {"Ca": "6 Te at 3.15 Å [CaTe₆ octahedron, angles 87 to 93°]", "Mg": "6 Te at 2.99 Å [MgTe₆ octahedron]", "Te": "3 Mg at 2.99 Å and 3 Ca at 3.15 Å"}, "lowest_mixture_of_other_formulas": [{"formula": "CaTe", "space_group": "Fm-3m", "share_of_atoms": 0.5, "formation_energy_eV_per_atom": -1.927, "structure_is_from": "the Materials Project"}, {"formula": "MgTe", "space_group": "P6_3mc", "share_of_atoms": 0.5, "formation_energy_eV_per_atom": -1.029, "structure_is_from": "the Materials Project"}], "energy_above_that_mixture_meV_per_atom": 34}, "structure": {"cell": {"a": 4.335, "c": 21.322}, "sites": [["Ca", "3a", 0, 0, 0], ["Mg", "3b", 0, 0, 0.5], ["Te", "6c", 0, 0, 0.2436]], "relaxed_in": "r²SCAN+rVV10", "before_relaxation": {"source": "a calculated one from the Alexandria database", "space_group": "R-3m", "cell": {"a": 4.371, "c": 21.497}, "sites": [["Ca", "3a", 0, 0, 0], ["Mg", "3b", 0, 0, 0.5], ["Te", "6c", 0, 0, 0.2434]]}}, "notes_on_the_results": {"notes": ["Through its 6 Te, Ca shares edges with 6 Ca and 6 Mg, and corners with 6 Mg. Through its 6 Te, Mg shares edges with 6 Ca and 6 Mg, and corners with 6 Ca.", "No moments survive from a start with parallel spins.", "The band gap is indirect, from Γ to the zone-boundary point k = (0, 0.5, 1). The least direct gap lies at the zone-boundary point k = (0, 0.5, 1). Here k is in the reciprocal axes of the conventional cell."]}, "run_times": {"relaxation_and_ground_state": ["The learned potential PET-MAD, first guess at the structure, which DFT may not use (4 atoms): 13 s on 4 vCPUs (AMD EPYC).", "r²SCAN+rVV10 single point, 3 runs (4 atoms): from 6 s (392 k-points) to 7 s (108 k-points, spin-polarised) on 4 vCPUs (AMD EPYC), summing to 19 s.", "r²SCAN+rVV10 relaxation (4 atoms, 108 k-points, 4 steps): 6 s on 4 vCPUs (AMD EPYC).", "r²SCAN+rVV10 single point with band energies, 2 runs (4 atoms, 108 k-points): 6 s (bands at 8 k-points) and 8 s (bands at 68 k-points) on 4 vCPUs (AMD EPYC).", "r²SCAN+rVV10+SOC single point with band energies (4 atoms, 64 k-points, bands at 10 k-points): 8 s on 4 vCPUs (AMD EPYC).", "r²SCAN+rVV10+SOC single point with band energies (4 atoms, 64 k-points, with a search for the band edges over many further k-points): 8 s on 16 vCPUs (AMD EPYC).", "Together these used 6.1 vCPU-minutes."]}}